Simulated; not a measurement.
{"formula": "K3Re2NCl10", "space_group": "I4/mmm", "property": "band gap and magnetic moments under pressure", "method": {"name": "r²SCAN+rVV10, from cells of slightly less and more volume with the shape and atoms relaxed, at 0 K", "program": "dft", "known_error": "In our tests of r²SCAN on nine mostly stiff crystals without moments, the gap's dE/d ln V was on average 1.0 eV from the measured one and its dE/dP 7 meV per GPa, though a soft crystal's error per GPa can be many times that, and those tests say nothing of a magnet's slopes."}, "notes": ["The slopes leave out spin–orbit coupling, which can change them.", "The remaining notes are on the crystal's structure and ground state.", "Without a U, the gap in r²SCAN+rVV10 of a compound with moments on an open d shell can be several times too narrow.", "With spin–orbit coupling a gap in r²SCAN+rVV10 is usually too narrow, so it needn't be nearer the real one than the gap without.", "The magnetic orders were compared without spin–orbit coupling, which is strong on Re, and can change which is lowest.", "r²SCAN+rVV10 can choose the wrong magnetic order, or give one to a crystal that really has none."], "caution": "Some of these results are doubtful; see the notes after them.", "values": {"gap_slope_with_pressure_meV_per_GPa": -51.8, "gap_slope_with_log_volume_eV": 1.19, "least_direct_gap_slope_with_log_volume_eV": 1.15, "log_moment_slope_with_log_volume": 0.16, "hydrostatic_bulk_modulus_GPa": 22.9}, "structure": {"cell": {"a": 6.912, "c": 17.307}, "sites": [["K", "2a", 0, 0, 0], ["K", "4d", 0, 0.5, 0.25], ["Re", "4e", 0, 0, 0.3964], ["N", "2b", 0, 0, 0.5], ["Cl", "4e", 0, 0, 0.2546], ["Cl", "16m", 0.2402, 0.2402, 0.3872]], "relaxed_in": "r²SCAN+rVV10", "starting_structure": "a calculated one, made by putting other elements into a structure from the Materials Project or the Crystallography Open Database and relaxing it with the learned potential PET-OMat"}, "ground_state": {"method": "r²SCAN+rVV10", "program": "dft", "energy_above_hull_meV_per_atom": 2, "band_gap_eV": 1.13, "band_gap_with_spin_orbit_eV": 0.97, "magnetic_order": "antiferromagnetic"}, "notes_on_the_results": {"notes": ["With 2% less and more volume (steps of 0.02 in ln V), and the shape and atoms relaxed, in the same magnetic order, the pressure changes by +0.49 and −0.42 GPa, which is a bulk modulus of 22.9 GPa. Each 1% of volume changes a by 0.38% and c by 0.23%.", "The r²SCAN+rVV10 gap changes by −25 meV when squeezed and by +23 meV when stretched, so dE/d ln V is 1.19 eV and dE/dP is −51.8 meV per GPa.", "The least direct gap changes by −24 meV when squeezed and by +22 meV when stretched, so its dE/d ln V is 1.15 eV and its dE/dP is −50.4 meV per GPa.", "The integral of the spin density's size, which is 0.31 μB per atom, changes by −0.33% when squeezed and by +0.29% when stretched, so d ln m/d ln V is 0.16.", "Its elastic constants didn't settle whether the structure is mechanically stable, and these results are for it with its symmetry kept.", "The remaining notes are on the crystal's structure and ground state.", "The ground state's band edges weren't searched for again with spin–orbit coupling, so its gap with that may be too wide."]}, "run_times": {"this_property": ["r²SCAN+rVV10 relaxation in a fixed cell, 6 runs (32 atoms, 72 k-points, spin-polarised): from 25 s (3 steps) to 1.8 min (5 steps) on 16 vCPUs, summing to 5.0 min.", "r²SCAN+rVV10 single point with band energies, 3 runs (32 atoms, 72 k-points, bands at 44 k-points, spin-polarised): 37 to 51 s each on 16 vCPUs (AMD EPYC), summing to 2.1 min.", "Together these used 1.9 vCPU-hours."]}}